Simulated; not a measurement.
{"formula": "CePdAl3", "space_group": "I4mm", "property": "a calculation that gave no result", "of": {"calculation": "small strains"}, "method": {"name": "small strains, for the crystal as relaxed in r²SCAN", "program": "The DFT code for the ground state"}, "notes": ["The remaining notes are on the crystal's structure and ground state.", "r²SCAN leaves the 4f electron of trivalent Ce at the Fermi level, which can make an insulator a metal. A partly filled 4f shell has several states in r²SCAN, and a calculation can end in one that is up to 0.1 eV per atom above the lowest.", "r²SCAN can give a metal moments that are too large, or that the real one lacks, and can choose the wrong order."], "caution": "The crystal's structure or ground state is in some doubt; see the notes after the results.", "structure": {"cell": {"a": 4.311, "c": 10.708}, "sites": [["Ce", "2a", 0, 0, 0], ["Pd", "2a", 0, 0, 0.3574], ["Al", "2a", 0, 0, 0.5865], ["Al", "4b", 0, 0.5, 0.2415]], "relaxed_in": "r²SCAN", "starting_structure": "a calculated one from the Open Quantum Materials Database"}, "ground_state": {"method": "r²SCAN", "program": "dft", "energy_above_hull_meV_per_atom": 0, "magnetic_order": "antiferromagnetic", "kind_of_order_is_decided_in_this_method": false}, "notes_on_the_results": {"notes": ["A strained cell's electrons did not reach self-consistency.", "The remaining notes are on the crystal's structure and ground state.", "The magnetic order is undecided, since the lowest states are too close to rank with confidence."]}, "run_times": {"this_calculation": ["r²SCAN relaxation in a fixed cell for the elastic constants, 7 runs (10 atoms, 1,372 k-points, spin-polarised): from 7.8 min (4 steps) to 45 min (5 steps) on 16 vCPUs (AMD EPYC), summing to 2.0 h.", "r²SCAN relaxation in a fixed cell for the elastic constants, with its SCF unconverged, 11 runs (10 atoms, 1,372 k-points, spin-polarised): from 9.4 min to 41 min (1 step) on 16 vCPUs (AMD EPYC), summing to 3.8 h.", "Together these used 92 vCPU-hours."]}}